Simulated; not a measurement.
{"formula": "Li2Pr2Ge3", "space_group": "Cmcm", "property": "vacancy", "of": {"defect": "Li vacancy", "charge": 0}, "method": {"name": "r²SCAN supercell, relaxed in a fixed cell", "program": "our DFT code", "known_error": "In 25 pure metals the vacancy's energy was 0.3 eV from the measured one on average and up to 1.1 eV off; no alloy or metallic compound was checked, and of magnetic compounds only two oxides, whose O vacancies were 0.3 and 0.9 eV too high."}, "notes": ["It is in a supercell of 56 atoms that repeats every 11.3 Å.", "Its cell was run without spin, so no moment was looked for.", "The 4f electrons of Pr are held in the core, so their moments are left out, and their number can't change beside a vacancy.", "In the compound the chemical potential of Li is at most its element's, and wherever it is lower, the vacancy costs less by as much.", "The remaining notes are on the crystal's structure and ground state.", "Pr is calculated as trivalent, with its 4f electrons held in the core, so their moment and levels are left out. Its PAW file is pslibrary's, regenerated with an added f projector that was set by agreement with VASP."], "structure": {"cell": {"a": 4.476, "b": 18.832, "c": 6.97}, "sites": [["Li", "8f", 0, 0.1904, 0.0616], ["Pr", "4c", 0, 0.3415, 0.25], ["Pr", "4c", 0, 0.5526, 0.25], ["Ge", "4c", 0, 0.72, 0.25], ["Ge", "8f", 0, 0.061, 0.5693]], "relaxed_in": "r²SCAN", "starting_structure": "a measured one from the Crystallography Open Database"}, "values": {"formation_energy_with_its_atom_put_in_its_element_eV": 1.25, "the_same_with_no_atom_moved_eV": 1.45, "element_as": "bcc Li (space group Im-3m)", "change_of_net_moment_without_4f_moments_muB": null}, "ground_state": {"method": "r²SCAN", "program": "our DFT code", "energy_above_hull_meV_per_atom": 0, "magnetic_order_without_4f_moments": "none"}, "notes_on_the_results": {"notes": ["Relaxing moves the nearest atoms: 4 Ge by 0.03 Å outwards on average; 1 Li by 0.30 Å inwards.", "A learned potential (PET-OMat) gave DFT its first guess, and found no other low minimum by pushing the atoms around this vacancy. From the undistorted crystal, DFT reached the same energy."]}, "run_times": {"this_property": ["The learned potential PET-OMat, relaxations of a supercell with a vacancy (55 atoms, 1 defect position): 49 s on 16 vCPUs (AMD EPYC).", "Our DFT code, r²SCAN relaxation in a fixed cell, 3 runs (16 k-points): from 49 s (56 atoms, 4 steps) to 2.4 min (55 atoms, 6 steps) on 16 vCPUs (Intel Xeon), summing to 4.2 min.", "Our DFT code, r²SCAN single point, 3 runs: from 34 s (55 atoms, 16 k-points) to 4.7 min (55 atoms, 5×5×5 k-mesh) on 16 vCPUs (Intel Xeon), summing to 6.5 min.", "Our DFT code, r²SCAN single point (14 atoms, 64 k-points): 18 s on 4 vCPUs (Intel Xeon).", "Together these used 3.1 vCPU-hours.", "Its runs, timed or not, include those on the perfect crystal, but not any shared ones behind its element's energy."]}}